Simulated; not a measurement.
{"property": "hyperfine couplings of a paramagnetic defect, as ESR and ENDOR would see them", "host": "monoclinic ZrO₂", "formula": "ZrO2", "defect": "Cr on a site of Zr", "symbol": "Cr_Zr", "charge": 1, "spin_S": "1/2", "method": "Every coupling is calculated by DFT, and not measured, in the plane-wave PAW program VASP 6.6.1 (a patched build), with the tensors as in Szász, Hornos, Marsman and Gali (Phys. Rev. B 88, 075202). Each is under its method's name: the screened hybrid HSE06; DD-PBE0, an unscreened hybrid with a share of 1/ε∞ = 0.206 of exact exchange (with ε∞ from r²SCAN in our DFT code); the meta-GGA r²SCAN; or the GGA PBEsol. With less exact exchange a trapped carrier tends to spread further. The cell has 144 sites, on r²SCAN's lattice from our DFT code, with the Γ point alone, a cutoff of 400 eV and the PAW files Cr_pv, O and Zr_sv_GW. The starting structure and the spin came from an earlier search over sites, shapes and spins, in r²SCAN and HSE06 in our DFT code. HSE06 relaxed it at that spin, aiming at forces under 0.05 eV/Å. Each method was then made self-consistent at that one structure and spin, from HSE06's orbitals. The contact term includes VASP's perturbative term for the core's polarisation at Cr and O, which VASP finds with a GGA's potential in every method. It leaves out the frozen core's polarisation at Zr. The calculation is scalar-relativistic, with no spin–orbit coupling, and so has no g shift and no orbital term. It has no vibrations either. Nuclear spins, moments and abundances are from EasySpin's table, after Stone (IAEA INDC(NDS)-0658 and 0650).", "lab_check": "For transition-metal guests' own nuclei, the method missed its check against 28 measured couplings: HSE06's median error in a coupling's size was 39%, with 8 within 30%. DD-PBE0's was 39%, r²SCAN's 51% and PBEsol's 48%. Even the 16 d³ and d⁵ ions of V to Fe, which have little orbital moment, were all too small in size in HSE06, by 30 to 57%. The 5 d⁷ and d⁸ ions of Co, Ni and Cu, whose orbital term is left out, were all too large, by 15 to 216%. For nuclei other than transition-metal guests' own, the method passed its check against 73 measured couplings of 45 centres: HSE06's median error in a coupling's size was 7%, with 65 within 30%. DD-PBE0's was 7%, r²SCAN's 10% and PBEsol's 19%. HSE06's median error in 16 measured quadrupole couplings' sizes was 8%, and 58 of 71 centres had the point group of their source's model. Signs weren't checked, and many of the measured values were read from abstracts or from others' tables. Another 8 measured centres have no finished calculation.", "known_error": "In tests in HSE06 on a few centres, the largest coupling of the atom with the most spin changed by up to 7% in a cell twice as large (5 centres, in SiC, AlN, Si₃N₄ and HfO₂), by up to 3% with a higher cutoff and finer grids (9 centres), and by under 1% when relaxed further (10). In the first two of those tests, weaker couplings changed by up to 11% and 6%. All of those were at the Γ point. For five more centres in smaller cells of InGaZnO₄, In₂O₃ and ZnO, three of them at a mean-value point, the higher cutoff and finer grids changed none by over 4%. In narrower gaps the spin reaches further, and the errors are larger: for Se⁺ in Si, in PBEsol, 512 sites on a mesh changed the nearest Si's coupling by about 20%, and a weaker one by over a factor of two. Each PAW file was tested on a few small radicals or free ions, against all-electron X2C in PySCF in the same functional, with the coupling's operator by our own code. Each isotope below has VASP's error in a for the worst test with s-like spin, and for the worst with pure p or d spin, whose a comes from polarisation alone, where there was such a test. Those errors are percentages of the all-electron HSE06 value, and a positive one lies on the side away from zero. With p or d spin, much of r²SCAN's and PBEsol's difference from HSE06 in a is this error in the core's treatment, so b and the atoms' spins compare the functionals more fairly. The field gradients weren't tested in that way. Quadrupole couplings of B, Zn, Ga, Ge and In may be somewhat off. Searching 47 defects again, with three times the random moves, found a state that was over 0.1 eV lower at 5 of their 154 stable charges (3%), all in oxides.", "definitions": "Couplings are for H = S·A·I, with the state's whole spin S, and include the sign of the isotope's magnetic moment. The isotropic part a is the contact term. The axial part b is half of the dipolar principal value of largest size, so an axial tensor has a + 2b along its axis and a − b across it. At g = 2, 28.0 MHz splits a line by 1 mT. Vzz is the electric field gradient's principal value of largest size, and η is |Vxx − Vyy|/|Vzz|. In the methods other than HSE06, b and Vzz are from the principal values whose axes lie nearest to HSE06's. An atom's spin is the net spin, in electrons, of all the space that is nearer to it than to any other atom, so a vacancy's is shared among its neighbours. The parts by angular momentum are those within its PAW sphere, which misses much of a diffuse orbital and can take in some of a neighbour's. Places are in Å from the defect's middle. They and the axes are in the Cartesian frame of the primitive cell below. A small v is a vacancy.", "notes": ["For Cr in r²SCAN we replaced the core term by that atom's d spin times the ratio of the two in the other methods. ", "Spin lies in the d shell of Cr. Except in high-spin d⁵ and octahedral d³, the missing orbital term can change its couplings by up to a factor of three, or even their sign.", "A small a of Zr is rough, and wasn't used in finding the point group. The couplings were calculated with VASP's fine grid doubled. "], "structure_in_HSE06": {"in_words": "One Cr lies 0.30 Å from a 7-fold site of Zr, with 6 O at 1.62 to 2.28 Å.", "atoms_as_element_x_y_z_spin": ["Cr 0.00 0.00 0.00 1.19", "O -0.73 -1.17 0.85 -0.17", "O -1.37 1.13 -0.18 0.01", "O -0.52 -0.59 -1.66 -0.02", "O 0.85 1.19 1.42 -0.01", "O 1.62 -1.05 -0.65 0.00", "O 1.29 1.53 -1.08 0.00", "O 1.48 -1.33 2.12 0.00"]}, "spin_on_all_atoms_by_element": {"HSE06": {"Cr": 1.19, "O": -0.2, "Zr": 0.02}, "DD-PBE0": {"Cr": 1.15, "O": -0.17, "Zr": 0.02}, "r²SCAN": {"Cr": 1.13, "O": -0.15, "Zr": 0.02}, "PBEsol": {"Cr": 1.02, "O": -0.04, "Zr": 0.03}}, "isotopes": {"⁵³Cr": {"I": "3/2", "γ/2π_MHz/T": -2.411, "Q_barn": -0.15, "natural_abundance_percent": 9.501, "tests_on_radicals": {"with pure d spin": {"all_electron_a_in_HSE06_MHz": 62.9, "VASP's_error_percent": {"HSE06": 1, "r²SCAN": 27, "PBEsol": 7}}}}, "¹⁷O": {"I": "5/2", "γ/2π_MHz/T": -5.774, "Q_barn": -0.0256, "natural_abundance_percent": 0.038, "tests_on_radicals": {"with s-like spin": {"all_electron_a_in_HSE06_MHz": -275, "VASP's_error_percent": {"HSE06": 3, "r²SCAN": 15, "PBEsol": 6}}, "with pure p spin": {"all_electron_a_in_HSE06_MHz": -58.8, "VASP's_error_percent": {"HSE06": 5, "r²SCAN": 69, "PBEsol": 19}}, "VASP's_error_in_b_in_HSE06_percent": 2}}, "⁹¹Zr": {"I": "5/2", "γ/2π_MHz/T": -3.975, "Q_barn": -0.176, "natural_abundance_percent": 11.22, "tests_on_radicals": {"with pure d spin": {"all_electron_a_in_HSE06_MHz": 241, "VASP's_error_percent": {"HSE06": 16, "r²SCAN": 58}}, "with s-like spin": {"all_electron_a_in_HSE06_MHz": -255, "VASP's_error_percent": {"HSE06": -12, "r²SCAN": -9, "PBEsol": -10}}, "VASP's_error_in_b_in_HSE06_percent": 0}}}, "about_the_shells": "No symmetry was imposed on the runs. The approximate point group has those of the crystal's operations that keep the nearby atoms within 0.07 Å (0.2 Å in a flexible network, if its bonds match), and the main spins and their couplings within 15%, in HSE06 or on a mesh if one was run. Spins and tensors are averaged over it, since the supercell and its k-point often have less symmetry than the defect. Where they split like nuclei by more than that, the group found is too low. A shell is the nuclei of one element that lie about as far from the defect's middle and whose principal values match within about 5% of the largest, by symmetry or by chance. Its values are their mean, and its place, neighbours and axis are those of one of them. Only the defect's own atoms, those with the most spin and the most strongly coupled are given, and none that lies nearly as close to the defect's image in the next cell. The values are for one frozen structure, whose spin can be gathered on fewer atoms than ESR finds. A real centre that hops or tunnels between like distortions shows their average, and one on another of the host's sites may differ.", "approximate_point_group": "C1", "shells": [{"nucleus": "⁵³Cr", "count": 1, "role": "the defect's own and the one with the most spin in HSE06", "place_Å": "0.00 0.00 0.00", "neighbours": "6 O at 1.62 to 2.28 Å", "spin_on_each_atom": {"HSE06": 1.188, "DD-PBE0": 1.15, "r²SCAN": 1.128, "PBEsol": 1.018}, "spin_in_its_sphere_in_HSE06": {"s": 0.008, "p": 0.013, "d": 1.174}, "isotropic_a_MHz": {"HSE06": 26.9, "DD-PBE0": 27.0, "r²SCAN": 20.5, "PBEsol": 26.3}, "core's_part_of_a_in_HSE06_MHz": 67.0, "axial_b_MHz": {"HSE06": 27.5, "DD-PBE0": 27.3, "r²SCAN": 25.3, "PBEsol": 25.8}, "principal_values_in_HSE06_MHz": [81.9, -3.07, 1.91], "axis_of_b_in_HSE06": "0.41 0.69 -0.60", "quadrupole_coupling_eQVzz/h_MHz": {"HSE06": -34.7, "DD-PBE0": -33.8, "r²SCAN": -31.1, "PBEsol": -28.2}, "η_in_HSE06": 0.19}, {"nucleus": "¹⁷O", "count": 1, "place_Å": "-0.73 -1.17 0.85", "from_the_nearest_atom_with_the_most_spin_Å": 1.62, "neighbours": "1 Cr at 1.62 Å and 2 Zr at 2.43 to 2.58 Å", "spin_on_each_atom": {"HSE06": -0.167, "DD-PBE0": -0.147, "r²SCAN": -0.136, "PBEsol": -0.087}, "spin_in_its_sphere_in_HSE06": {"s": -0.003, "p": -0.15}, "isotropic_a_MHz": {"HSE06": 14.4, "DD-PBE0": 11.3, "r²SCAN": 16.0, "PBEsol": 5.08}, "core's_part_of_a_in_HSE06_MHz": -25.1, "axial_b_MHz": {"HSE06": -8.09, "DD-PBE0": -7.11, "r²SCAN": -5.82, "PBEsol": -4.31}, "principal_values_in_HSE06_MHz": [27.6, 17.3, -1.82], "axis_of_b_in_HSE06": "0.41 0.76 -0.51", "quadrupole_coupling_eQVzz/h_MHz": {"HSE06": 1.04, "DD-PBE0": 0.98, "r²SCAN": 0.9, "PBEsol": 0.69}, "η_in_HSE06": 0.87}, {"nucleus": "⁹¹Zr", "count": 1, "place_Å": "-2.32 0.44 -2.05", "from_the_nearest_atom_with_the_most_spin_Å": 3.13, "neighbours": "7 O at 2.03 to 2.30 Å", "spin_on_each_atom": {"HSE06": 0.005, "DD-PBE0": 0.005, "r²SCAN": 0.006, "PBEsol": 0.007}, "spin_in_its_sphere_in_HSE06": {"s": 0.003, "p": 0.001, "d": 0.002}, "isotropic_a_MHz": {"HSE06": -21.0, "DD-PBE0": -21.6, "r²SCAN": -20.7, "PBEsol": -25.0}, "axial_b_MHz": {"HSE06": -1.98, "DD-PBE0": -2.04, "r²SCAN": -1.95, "PBEsol": -2.46}, "principal_values_in_HSE06_MHz": [-25.0, -19.6, -18.5], "axis_of_b_in_HSE06": "0.77 -0.05 0.64", "quadrupole_coupling_eQVzz/h_MHz": {"HSE06": -23.2, "DD-PBE0": -23.1, "r²SCAN": -23.0, "PBEsol": -22.6}, "η_in_HSE06": 0.2}, {"nucleus": "¹⁷O", "count": 1, "place_Å": "-1.37 1.13 -0.18", "from_the_nearest_atom_with_the_most_spin_Å": 1.78, "neighbours": "1 Cr at 1.78 Å and 2 Zr at 2.16 to 2.21 Å", "spin_on_each_atom": {"HSE06": 0.014, "DD-PBE0": 0.02, "r²SCAN": 0.023, "PBEsol": 0.04}, "spin_in_its_sphere_in_HSE06": {"p": 0.003}, "isotropic_a_MHz": {"HSE06": 3.12, "DD-PBE0": 2.61, "r²SCAN": -0.41, "PBEsol": 2.52}, "core's_part_of_a_in_HSE06_MHz": 1.28, "axial_b_MHz": {"HSE06": -11.9, "DD-PBE0": -11.8, "r²SCAN": -11.7, "PBEsol": -11.8}, "principal_values_in_HSE06_MHz": [-20.7, 19.5, 10.5], "axis_of_b_in_HSE06": "0.21 0.67 0.72", "quadrupole_coupling_eQVzz/h_MHz": {"HSE06": -3.99, "DD-PBE0": -3.86, "r²SCAN": -3.53, "PBEsol": -3.12}, "η_in_HSE06": 0.4}, {"nucleus": "¹⁷O", "count": 1, "place_Å": "-0.52 -0.59 -1.66", "from_the_nearest_atom_with_the_most_spin_Å": 1.84, "neighbours": "1 Cr at 1.84 Å and 2 Zr at 2.11 to 2.13 Å", "spin_on_each_atom": {"HSE06": -0.018, "DD-PBE0": -0.014, "r²SCAN": -0.009, "PBEsol": -0.001}, "spin_in_its_sphere_in_HSE06": {"s": -0.001, "p": -0.022}, "isotropic_a_MHz": {"HSE06": 4.07, "DD-PBE0": 3.46, "r²SCAN": 2.55, "PBEsol": 2.57}, "core's_part_of_a_in_HSE06_MHz": -3.3, "axial_b_MHz": {"HSE06": -6.03, "DD-PBE0": -5.79, "r²SCAN": -5.42, "PBEsol": -5.2}, "principal_values_in_HSE06_MHz": [15.7, -7.98, 4.52], "quadrupole_coupling_eQVzz/h_MHz": {"HSE06": -4.01, "DD-PBE0": -3.89, "r²SCAN": -3.57, "PBEsol": -3.23}, "η_in_HSE06": 0.09}, {"nucleus": "¹⁷O", "count": 1, "place_Å": "0.85 1.19 1.42", "from_the_nearest_atom_with_the_most_spin_Å": 2.03, "neighbours": "1 Cr at 2.03 Å and 3 Zr at 2.18 to 2.55 Å", "spin_on_each_atom": {"HSE06": -0.007, "DD-PBE0": -0.003, "r²SCAN": 0.001, "PBEsol": 0.01}, "spin_in_its_sphere_in_HSE06": {"s": -0.001, "p": -0.013}, "isotropic_a_MHz": {"HSE06": 3.02, "DD-PBE0": 2.49, "r²SCAN": 0.1, "PBEsol": 1.88}, "core's_part_of_a_in_HSE06_MHz": -1.81, "axial_b_MHz": {"HSE06": -5.76, "DD-PBE0": -5.66, "r²SCAN": -5.53, "PBEsol": -5.46}, "principal_values_in_HSE06_MHz": [14.3, -8.5, 3.29], "quadrupole_coupling_eQVzz/h_MHz": {"HSE06": -3.75, "DD-PBE0": -3.67, "r²SCAN": -3.44, "PBEsol": -3.15}, "η_in_HSE06": 0.04}, {"nucleus": "⁹¹Zr", "count": 1, "place_Å": "0.65 -2.21 -2.40", "from_the_nearest_atom_with_the_most_spin_Å": 3.33, "neighbours": "7 O at 2.06 to 2.31 Å", "spin_on_each_atom": {"HSE06": 0.003, "DD-PBE0": 0.003, "r²SCAN": 0.004, "PBEsol": 0.005}, "spin_in_its_sphere_in_HSE06": {"s": 0.002, "d": 0.002}, "isotropic_a_MHz": {"HSE06": -9.34, "DD-PBE0": -9.6, "r²SCAN": -9.06, "PBEsol": -11.4}, "axial_b_MHz": {"HSE06": -1.03, "DD-PBE0": -1.05, "r²SCAN": -1.02, "PBEsol": -1.25}, "principal_values_in_HSE06_MHz": [-11.4, -8.53, -8.1], "axis_of_b_in_HSE06": "-0.08 0.83 0.55", "quadrupole_coupling_eQVzz/h_MHz": {"HSE06": -32.9, "DD-PBE0": -32.9, "r²SCAN": -32.3, "PBEsol": -32.6}, "η_in_HSE06": 0.29}, {"nucleus": "¹⁷O", "count": 1, "place_Å": "1.62 -1.05 -0.65", "from_the_nearest_atom_with_the_most_spin_Å": 2.04, "neighbours": "1 Cr at 2.04 Å and 3 Zr at 2.19 to 2.34 Å", "spin_on_each_atom": {"HSE06": -0.004, "DD-PBE0": -0.001, "r²SCAN": 0.003, "PBEsol": 0.009}, "spin_in_its_sphere_in_HSE06": {"p": -0.009}, "isotropic_a_MHz": {"HSE06": 1.25, "DD-PBE0": 0.84, "r²SCAN": -1.2, "PBEsol": 0.45}, "core's_part_of_a_in_HSE06_MHz": -1.37, "axial_b_MHz": {"HSE06": 4.2, "DD-PBE0": 3.89, "r²SCAN": 3.4, "PBEsol": 3.03}, "principal_values_in_HSE06_MHz": [9.66, -7.04, 1.13], "quadrupole_coupling_eQVzz/h_MHz": {"HSE06": -2.99, "DD-PBE0": -2.94, "r²SCAN": -2.83, "PBEsol": -2.54}, "η_in_HSE06": 0.27}], "agreement_between_methods": {"about": "Each is against HSE06. The overlap is 1 − Σ|s − s′|/Σ(|s| + |s′|) over all atoms, and is 1 where their spins are the same. The counts and the mean are over the shells above that have a principal value of 5 MHz or more in HSE06, and the mean is of the changes' sizes, in the principal value whose axis lies nearest to that of HSE06's largest. DD-PBE0 has nearly HSE06's share of exact exchange in this host, so their agreement is little test.", "DD-PBE0": {"overlap_of_the_atoms'_spins": 0.97, "shells_with_the_same_sign_of_a": "8 of 8", "same_strongest_shell": true, "mean_change_in_the_largest_principal_value_percent": 7}, "r²SCAN": {"overlap_of_the_atoms'_spins": 0.95, "shells_with_the_same_sign_of_a": "6 of 8", "same_strongest_shell": true, "mean_change_in_the_largest_principal_value_percent": 17}, "PBEsol": {"overlap_of_the_atoms'_spins": 0.87, "shells_with_the_same_sign_of_a": "8 of 8", "same_strongest_shell": true, "mean_change_in_the_largest_principal_value_percent": 26}}, "host_crystal": {"space_group": "P2_1/c", "primitive_cell_Å": ["5.1534 0.0000 -0.0098", "0.0000 5.2249 0.0000", "-0.8617 0.0000 5.2606"], "supercell_matrix": [[-1, -2, -1], [1, -2, 1], [-2, 1, 1]], "nearest_image_Å": 12.5}, "run_times": ["a rough start in PBEsol or PBEsol+U, an HSE06 relaxation, and the couplings in HSE06 and then in the three other methods, in VASP (144 atoms): 28,776 s on 16 vCPUs (Intel Xeon)."]}